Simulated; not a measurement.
{"formula": "NaSr2PuO6", "space_group": "P2_1/c", "property": "band gap", "method": {"name": "HSE06, without phonons or spin–orbit coupling", "program": "dft", "known_error": "We have no test on such magnets, and in our tests on four magnetic dioxides of actinides HSE06 missed the measured gap by 0.3 eV on average."}, "notes": ["The least direct gap is taken within one spin.", "Spin–orbit coupling, which is left out, splits a partly filled f shell, and may change this gap markedly.", "Coordinates of k are in the reciprocal axes of the conventional cell.", "The remaining notes are on the crystal's structure and ground state.", "A partly filled 5f shell has several states in r²SCAN, and a calculation can end in one that is up to 0.1 eV per atom above the lowest, with another gap and another ranking of the magnetic orders.", "r²SCAN puts the filled 5f levels of plutonium too high and the empty ones too low, so the real gap may be much wider than r²SCAN's, as it was by 1.5 to 2 eV in our tests of three dioxides.", "r²SCAN can choose the wrong magnetic order, or give one to a crystal that really has none."], "caution": "The crystal's structure or ground state is in some doubt; see the notes after the results.", "values": {"band_gap_eV": 3.42, "gap_type": "between opposite spins", "valence_top_at": "zone-boundary point k = (0.5, 0, 0)", "conduction_bottom_at": "Γ", "least_direct_gap_eV": 3.53, "least_direct_gap_at": "zone-boundary point k = (0.5, 0, 0)", "band_gap_with_spin_orbit_eV": null}, "structure": {"cell": {"a": 5.857, "b": 6.051, "c": 10.084, "beta": 124.8}, "sites": [["Na", "2a", 0, 0, 0], ["Sr", "4e", 0.2324, 0.0535, 0.7463], ["Pu", "2d", 0.5, 0, 0.5], ["O", "4e", 0.1791, 0.1816, 0.4561], ["O", "4e", 0.2629, 0.7283, 0.4402], ["O", "4e", 0.3713, 0.0409, 0.2714]], "relaxed_in": "r²SCAN", "starting_structure": "a calculated one from the Alexandria database"}, "ground_state": {"method": "r²SCAN", "program": "dft", "energy_above_hull_meV_per_atom": 0, "band_gap_eV": 2.19, "band_gap_with_spin_orbit_eV": 1.67, "magnetic_order": "ferromagnetic", "kind_of_order_is_decided_in_this_method": false}, "notes_on_the_results": {"notes": ["The valence top is in the minority spin, and the conduction bottom in the other.", "HSE06 with spin–orbit coupling isn't set up here for magnets. The change that the coupling makes in r²SCAN would leave a gap of 2.91 eV, but what it does to this partly filled shell there needn't hold in HSE06.", "The remaining notes are on the crystal's structure and ground state.", "The ground state's moments on plutonium are the spins alone, without the orbital moments that spin–orbit coupling brings. The real moments on plutonium, and their order, may be quite different, or they may vanish.", "The magnetic order is undecided, since the lowest states are too close to rank with confidence.", "The gap depends on the order: in r²SCAN and on the same k-points, another state, with opposed spins and no net moment, has a gap that is 0.08 eV wider."]}, "run_times": {"this_property": ["HSE06 single point with band energies, 2 runs (20 atoms, 24 k-points, bands at 5 k-points, spin-polarised): 5.7 to 11 min each on 16 vCPUs (Intel Xeon).", "PBEsol+U single point, 2 runs (20 atoms, 8 k-points, spin-polarised): 19 to 22 s each on 4 vCPUs (Intel Xeon).", "PBEsol+U search for the lowest filling of the orbitals (20 atoms, 8 k-points, spin-polarised, light settings): 2.0 min on 4 vCPUs (Intel Xeon).", "Together these used 4.7 vCPU-hours."]}}